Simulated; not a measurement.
{"material": "amorphous Ge₁₄Te₈₆", "family": "infrared chalcogenide glasses", "design": {"base": "Te", "second": "Ge", "second_percent": 14, "third": null, "third_percent": 0, "fourth": null, "fourth_percent": 0}, "nominal_atomic_percent": {"Ge": 14.0, "Te": 86.0}, "method": "One cell of this glass, which learned potentials quenched from the melt and DFT then relaxed. One cell's values scatter about the glass's. The melts were cooled under a load, which was chosen to bring six trial glasses near their measured densities. So fast a quench leaves more disorder than a real glass has, and the composition may really crystallise or unmix. The cells were relaxed in r²SCAN+rVV10 at one k-point, without spin, first by VASP and then more tightly by our DFT code, which moved this cell's atoms by up to 0.83 Å. The density, the neighbours, the spectrum and HSE06's levels are our DFT code's, of the cells as it left them. The moduli, the formation energy and any dielectric constant are VASP's, of the cells as VASP had left them. A cell counts as relaxed if no force is over 0.15 eV/Å. A learned potential proposes how the ions follow a strain or a field, and directions in which it slides are pinned. That can leave one cell's modulus a fifth too high. The moduli are Voigt's averages, an upper bound. Neighbours are counted within 0.4 Å of the sum of their covalent radii but not across four-membered rings, and their means are over the atoms. The mean bond length averages each kind of bond's median. The formation energy is from the elements' crystals and molecules, whose runs had their own cutoff and k-meshes, with no correction. The electrons' responses are plain r²SCAN's. The spectrum is our DFT code's, of independent electrons on a 2×2×2 mesh, with the empty bands raised by HSE06's shift. Tauc's line is fitted where α is 100,000 to 400,000 per cm. The index is at 1550 nm, from that spectrum alone. The index leaves out the defects' absorption, below the Tauc gap or under 0.25 eV in r²SCAN. A nearly gapless cell's index can be a fifth from the others'.", "check_against_measurements": {"summary": "Against measurements on chalcogenide films and glasses, this method's mean error, and its root-mean-square error in a change, were: density 3% low and 4% (32 cases, and 1 with no value); Young's modulus 14% low and 20% (32 cases); index 7% high and 11% (18 cases); dielectric constant κ 4% high and 24% (8 cases, and 2 with no value); Tauc gap 22% low and 29% (27 cases). Over amorphous materials of all sorts, they were 1% high and 2% for 50 bond lengths, and 1% high and 13% for 53 coordination numbers. Between like materials the Tauc gap did no better than predicting no change. There were too few cases to judge dielectric constant κ. No formation energy or thermal conductivity was compared. The check didn't have our DFT code's relaxation, spectra and levels, so the errors with those are untested.", "properties": {"density": {"bar": "met", "least_change_taken_as_resolved": "10%"}, "Young's modulus": {"bar": "missed, with an error in a change of 20%, against a bar of 13% and 44% for predicting no change", "least_change_taken_as_resolved": "22%"}, "refractive index": {"bar": "missed, with an error in a change of 11%, against a bar of 3.5% and 22% for predicting no change", "least_change_taken_as_resolved": "13%"}, "mean bond length": {"bar": "missed, with an error in a change of 2.7% among films, against a bar of 2% and 22% for predicting no change", "least_change_taken_as_resolved": "4%"}, "mean coordination number": {"bar": "missed, with an error in a change of 13% (15% among films), against a bar of 10% and 69% for predicting no change", "least_change_taken_as_resolved": "17%"}}, "failed": {"Tauc gap, between like materials": "an error in a change of 29%, against a bar of 9% and 24% for predicting no change"}}, "atoms_in_the_cell": {"Ge": 14, "Te": 86}, "density_g_per_cm3": 5.534, "youngs_modulus_gpa": null, "mean_coordination": 2.38, "mean_bond_length_angstrom": 2.742, "formation_energy_ev_per_atom": 0.1, "refractive_index": null, "tauc_gap_ev": 0.67, "bulk_modulus_gpa": null, "shear_modulus_gpa": null, "hse06_gap_between_levels_at_gamma_ev": null, "failures": ["It gave no response to a field. The electrons didn't reach self-consistency."], "structure_from_the_learned_potential": {"cubic_cell_side_angstrom": 15.182, "positions_angstrom": {"Ge": [[13.445, 5.516, 4.504], [12.764, 4.615, 14.383], [3.345, 8.423, 2.969], [1.594, 5.829, 6.523], [4.94, 10.945, 5.804], [3.411, 13.834, 3.123], [10.641, 14.29, 3.971], [6.062, 9.38, 12.994], [11.728, 2.195, 5.788], [14.055, 14.427, 14.53], [4.931, 11.718, 9.92], [10.898, 9.071, 10.55], [5.712, 5.421, 1.269], [11.022, 1.433, 13.654]], "Te": [[6.122, 12.659, 12.115], [14.291, 2.803, 0.246], [3.501, 12.838, 13.222], [2.356, 4.358, 4.52], [13.426, 9.078, 11.293], [6.933, 11.743, 3.311], [7.523, 5.959, 3.077], [2.376, 9.987, 6.395], [0.708, 11.054, 8.601], [7.705, 2.936, 5.425], [10.973, 3.93, 7.563], [11.812, 9.413, 7.172], [10.852, 6.101, 4.963], [5.237, 0.391, 8.643], [5.475, 13.784, 1.375], [5.239, 3.794, 10.935], [0.57, 8.588, 2.873], [6.617, 9.009, 0.418], [0.64, 3.068, 11.89], [1.632, 12.206, 2.111], [8.218, 1.011, 10.944], [7.39, 0.532, 1.979], [14.901, 5.991, 2.333], [14.607, 6.416, 13.716], [0.055, 14.72, 6.43], [8.44, 1.033, 13.708], [5.934, 0.592, 5.532], [13.934, 2.915, 4.6], [10.639, 7.335, 8.667], [8.339, 11.231, 0.772], [14.256, 12.063, 6.628], [3.338, 10.062, 13.318], [10.519, 11.289, 9.199], [11.377, 3.691, 12.327], [12.337, 14.723, 12.475], [5.421, 4.586, 6.826], [9.246, 12.659, 11.487], [13.899, 5.666, 10.977], [0.412, 0.167, 9.108], [8.613, 5.949, 11.059], [15.173, 9.857, 0.218], [3.352, 9.707, 10.474], [9.367, 8.379, 12.533], [3.534, 6.771, 0.844], [4.873, 3.092, 2.152], [11.9, 14.986, 6.884], [6.95, 3.234, 8.807], [8.434, 10.101, 5.105], [3.769, 13.424, 5.693], [2.097, 0.888, 3.016], [6.122, 7.774, 4.781], [13.689, 11.823, 10.894], [10.12, 8.086, 3.034], [11.933, 1.517, 0.92], [12.608, 12.815, 0.991], [1.71, 4.617, 14.023], [14.438, 6.964, 6.457], [9.045, 4.015, 0.853], [7.486, 6.695, 6.939], [10.747, 11.707, 5.215], [9.725, 14.122, 1.347], [0.016, 12.228, 13.245], [13.421, 1.697, 9.983], [10.327, 11.13, 13.51], [5.267, 0.99, 11.526], [12.081, 10.028, 2.935], [13.341, 14.118, 3.312], [6.122, 6.899, 10.285], [6.5, 10.963, 8.033], [3.319, 13.574, 9.066], [3.358, 7.605, 7.377], [11.078, 5.934, 0.71], [12.598, 8.939, 0.248], [7.072, 5.137, 14.248], [4.119, 2.432, 14.744], [9.289, 14.969, 7.871], [3.188, 2.443, 6.379], [13.749, 3.989, 8.32], [2.195, 0.755, 12.145], [9.922, 1.961, 3.93], [4.858, 6.89, 12.824], [8.018, 13.857, 5.634], [1.817, 4.398, 8.717], [3.818, 10.552, 1.311], [2.017, 0.623, 0.223], [0.981, 6.87, 9.869]]}}, "structure_relaxed_by_dft": {"cubic_cell_side_angstrom": 15.323, "positions_angstrom": {"Ge": [[13.535, 5.564, 4.41], [12.807, 4.704, 14.451], [3.459, 8.232, 2.76], [1.587, 5.858, 6.63], [5.162, 10.993, 5.711], [3.465, 13.835, 3.26], [10.635, 14.402, 4.282], [6.178, 9.543, 12.966], [11.778, 2.299, 5.748], [14.481, 14.107, 14.73], [4.981, 11.936, 9.909], [10.852, 9.329, 10.641], [5.759, 5.329, 1.141], [11.366, 1.295, 13.953]], "Te": [[6.12, 12.881, 12.161], [14.479, 2.989, 0.189], [3.669, 13.029, 13.434], [2.377, 4.362, 4.654], [13.535, 9.307, 10.818], [7.295, 11.64, 3.857], [7.339, 6.104, 3.092], [2.509, 10.219, 6.632], [0.52, 11.443, 8.283], [7.74, 2.955, 5.443], [11.116, 4.13, 7.472], [12.507, 9.89, 7.751], [10.93, 6.223, 4.937], [5.297, 0.514, 8.832], [5.64, 13.282, 1.793], [5.361, 3.955, 11.042], [0.723, 8.5, 3.064], [6.921, 9.06, 0.171], [0.509, 2.997, 11.973], [1.746, 12.137, 2.295], [8.308, 1.219, 11.402], [7.158, 0.318, 2.017], [15.131, 5.994, 2.328], [14.197, 6.703, 13.519], [0.159, 15.134, 6.245], [8.876, 0.484, 14.135], [6.024, 0.58, 5.719], [13.938, 2.963, 4.443], [10.487, 8.001, 8.452], [8.57, 11.296, 0.485], [14.606, 12.445, 6.005], [3.472, 10.205, 13.375], [10.609, 11.844, 9.769], [11.323, 3.571, 12.615], [13.095, 15.102, 12.707], [5.506, 4.601, 6.881], [9.479, 13.194, 11.96], [13.711, 5.771, 10.864], [0.331, 0.188, 8.963], [8.622, 6.275, 10.762], [0.043, 9.893, 0.247], [3.234, 10.09, 10.573], [9.385, 8.314, 12.531], [3.722, 6.86, 0.504], [4.554, 3.121, 1.947], [12.008, 15.25, 6.894], [7.019, 3.35, 8.875], [8.881, 9.852, 5.506], [3.954, 13.465, 5.799], [2.249, 0.712, 2.979], [5.585, 7.577, 4.75], [13.279, 12.012, 11.404], [10.116, 8.202, 2.979], [12.231, 1.616, 1.06], [12.868, 12.977, 1.18], [1.856, 4.523, 14.026], [14.498, 6.877, 6.482], [9.169, 3.965, 0.853], [7.394, 6.843, 6.849], [11.178, 11.379, 5.654], [9.654, 14.401, 1.531], [0.114, 11.968, 13.391], [13.548, 1.76, 9.875], [10.549, 11.327, 13.814], [5.547, 1.202, 11.757], [12.271, 9.953, 2.929], [13.385, 14.407, 3.483], [6.019, 7.039, 10.128], [6.541, 10.907, 8.081], [3.381, 13.889, 9.235], [3.21, 7.717, 7.578], [11.213, 5.835, 0.904], [12.858, 8.826, 0.232], [7.304, 4.957, 14.396], [3.819, 2.596, 14.691], [9.534, 15.31, 8.187], [3.211, 2.482, 6.52], [13.893, 4.029, 8.198], [1.781, 0.57, 12.331], [9.938, 1.794, 3.982], [4.926, 7.133, 12.724], [8.116, 14.017, 6.184], [1.742, 4.415, 8.839], [3.832, 10.529, 1.384], [1.371, 0.228, 15.266], [0.79, 6.888, 9.939]]}}, "structure_as_vasp_had_left_it": {"cubic_cell_side_angstrom": 15.312, "positions_angstrom": {"Ge": [[13.472, 5.535, 4.468], [12.911, 4.714, 14.508], [3.476, 8.431, 2.808], [1.55, 5.847, 6.609], [4.875, 10.912, 5.745], [3.486, 13.88, 3.216], [10.683, 14.279, 4.106], [6.09, 9.557, 13.041], [11.799, 2.175, 5.755], [14.368, 14.429, 14.862], [4.942, 11.841, 9.923], [10.961, 9.326, 10.619], [5.802, 5.52, 1.088], [11.283, 1.403, 13.808]], "Te": [[6.117, 12.793, 12.144], [14.414, 2.908, 0.291], [3.582, 12.96, 13.305], [2.394, 4.402, 4.612], [13.503, 9.176, 11.355], [7.091, 11.793, 3.423], [7.45, 5.99, 3.086], [2.302, 10.111, 6.554], [0.551, 11.296, 8.667], [7.74, 2.874, 5.407], [11.023, 4.01, 7.462], [12.232, 9.616, 7.222], [10.816, 6.035, 5.047], [5.219, 0.413, 8.781], [5.608, 13.567, 1.568], [5.361, 3.936, 10.967], [0.693, 8.521, 3.033], [6.727, 9.158, 0.32], [0.72, 3.089, 12.033], [1.639, 12.33, 2.198], [8.32, 1.094, 11.094], [7.378, 0.425, 1.815], [15.087, 5.993, 2.355], [14.729, 6.496, 13.703], [0.097, 15.03, 6.478], [8.719, 0.822, 13.834], [5.98, 0.548, 5.611], [14.026, 2.947, 4.622], [10.427, 7.802, 8.593], [8.496, 11.378, 0.722], [14.464, 12.348, 6.54], [3.357, 10.153, 13.378], [10.748, 11.741, 9.575], [11.418, 3.744, 12.565], [12.779, 14.914, 12.699], [5.5, 4.501, 6.815], [9.415, 12.965, 11.702], [13.932, 5.667, 11.033], [0.355, 0.339, 9.141], [8.743, 6.282, 10.835], [0.046, 9.994, 0.343], [3.323, 9.878, 10.56], [9.411, 8.602, 12.583], [3.634, 6.915, 0.604], [4.909, 3.242, 2.028], [11.999, 15.136, 6.934], [7.01, 3.226, 8.844], [8.587, 9.847, 5.167], [3.834, 13.462, 5.763], [2.344, 0.892, 3.047], [5.815, 7.641, 4.749], [13.691, 11.933, 11.178], [10.014, 8.077, 3.023], [12.071, 1.611, 0.988], [12.746, 12.924, 1.141], [1.806, 4.644, 14.15], [14.492, 6.953, 6.446], [9.142, 4.066, 0.766], [7.479, 6.679, 6.818], [10.735, 11.487, 5.699], [9.871, 14.26, 1.395], [0.112, 12.232, 13.475], [13.438, 1.752, 10.062], [10.439, 11.27, 13.713], [5.336, 1.122, 11.631], [12.33, 9.663, 3.036], [13.394, 14.278, 3.477], [6.11, 6.948, 10.213], [6.377, 10.821, 8.009], [3.313, 13.747, 9.183], [3.261, 7.682, 7.459], [11.211, 5.935, 0.812], [12.817, 8.962, 0.351], [7.278, 5.194, 14.279], [4.012, 2.524, 14.803], [9.415, 15.092, 8.05], [3.173, 2.461, 6.445], [13.768, 4.026, 8.36], [2.302, 0.825, 12.237], [9.966, 1.707, 3.957], [4.939, 7.06, 12.781], [8.025, 13.929, 5.939], [1.741, 4.447, 8.835], [3.76, 10.681, 1.302], [2.025, 0.624, 0.272], [0.843, 6.949, 9.897]]}}, "notes_on_the_results": {"why_null": "Values of hse06_gap_between_levels_at_gamma_ev and refractive_index that aren't known to be sound are left out. Values of youngs_modulus_gpa, bulk_modulus_gpa and shear_modulus_gpa that aren't known to be sound are left out."}, "run_times": ["melt and quench on a learned NEP in LAMMPS, and an anneal on PET-MAD-S 1.6, 6 runs (100 atoms): 632 to 961 s each on 4 vCPUs (AMD EPYC, Intel Xeon).", "r²SCAN+rVV10 relaxation in our DFT code, 6 runs (100 atoms): 85 to 532 s each on 8 vCPUs (AMD EPYC, Intel Xeon).", "r²SCAN optical spectrum and HSE06 levels in our DFT code, 6 runs (100 atoms): 245 to 611 s each on 16 vCPUs (Intel Xeon)."]}